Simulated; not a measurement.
{"formula": "Na2RuCl6", "space_group": "P2_1/c", "property": "electric field gradients and quadrupole couplings", "method": {"name": "r²SCAN", "program": "dft", "known_error": "In our tests on 74 crystals, none a known magnet or with a U, 83 quadrupole couplings lay typically 10% from the measured ones, but small ones can be far off, and in four salts with nearly degenerate d orbitals Fe's Mössbauer splittings were mostly 1.6 to 3 times too large."}, "notes": ["The gradients are for atoms at rest. Vzz is the tensor's principal value of largest size. A coupling is the size of eQVzz/h, for the isotope's tabulated quadrupole moment Q (Stone, IAEA, INDC(NDS)-0833, 2021). A site's number counts its element's sites in the structure's order.", "The gradients are those of the magnetic state, whose order, uneven filling of the orbitals or slight distortion can give a site a gradient or an asymmetry that the structure's symmetry forbids. Where it makes a site's atoms differ, the largest is given. An NQR line leaves out the hyperfine field of that order, which would split it.", "The remaining notes are on the crystal's structure and ground state.", "r²SCAN can choose the wrong magnetic order, or give one to a crystal that really has none."], "caution": "The crystal's structure or ground state is in some doubt; see the notes after the results.", "values": {"sites": {"Na": {"Vzz_1e21_V_per_m2": 0.45, "asymmetry": 0.39, "isotope": "23Na", "quadrupole_coupling_size_MHz": 1.12, "highest_NQR_line_MHz": 0.575}, "Ru": {"Vzz_1e21_V_per_m2": 20.3, "asymmetry": 0.15, "isotope": "101Ru", "quadrupole_coupling_size_MHz": 226, "highest_NQR_line_MHz": 67.4}, "Cl1": {"Vzz_1e21_V_per_m2": 17.3, "asymmetry": 0.04, "Vzz_axis": "towards a neighbouring Ru", "isotope": "35Cl", "quadrupole_coupling_size_MHz": 34.2, "highest_NQR_line_MHz": 17.1}, "Cl2": {"Vzz_1e21_V_per_m2": 17.1, "asymmetry": 0.08, "Vzz_axis": "towards a neighbouring Ru", "isotope": "35Cl", "quadrupole_coupling_size_MHz": 33.7, "highest_NQR_line_MHz": 16.9}, "Cl3": {"Vzz_1e21_V_per_m2": 17.1, "asymmetry": 0.18, "Vzz_axis": "towards a neighbouring Ru", "isotope": "35Cl", "quadrupole_coupling_size_MHz": 33.7, "highest_NQR_line_MHz": 16.9}}}, "structure": {"cell": {"a": 6.547, "b": 6.86, "c": 11.172, "beta": 122.4}, "sites": [["Na", "4e", 0.3054, 0.1004, 0.7717], ["Ru", "2a", 0, 0, 0], ["Cl", "4e", 0.1081, 0.0268, 0.2361], ["Cl", "4e", 0.2205, 0.713, 0.0552], ["Cl", "4e", 0.3461, 0.1828, 0.0566]], "relaxed_in": "r²SCAN", "starting_structure": "a calculated one from the Alexandria database"}, "ground_state": {"method": "r²SCAN", "program": "dft", "energy_above_hull_meV_per_atom": 0, "magnetic_order": "antiferromagnetic", "kind_of_order_is_decided_in_this_method": false}, "notes_on_the_results": {"notes": ["By Löwdin's projections, Cl1's p orbital along the axis of Vzz holds 1.62 electrons, and the two across it 1.92 each on average; Cl2's p orbital along the axis of Vzz holds 1.62 electrons, and the two across it 1.90 each on average; Cl3's p orbital along the axis of Vzz holds 1.62 electrons, and the two across it 1.92 each on average. These counts move charge from anions to cations, so they compare only between sites with like neighbours, and to about 0.03 electron. In our tests such counts followed large changes of a gradient, but not always those of about 10%.", "The remaining notes are on the crystal's structure and ground state.", "The magnetic order is undecided, since the lowest states are too close to rank with confidence.", "The gap depends on the order: in r²SCAN and on the same k-points, another state, with a net moment of 2.0 μB per formula unit, has a gap that is 0.11 eV narrower.", "Without a U, the gap in r²SCAN of a compound with moments on an open d shell can be several times too narrow.", "The ground state leaves out spin–orbit coupling, which is strong on Ru, and can change or remove the moments, and with them the order and any gap."]}, "run_times": {"this_property": ["r²SCAN single point with electric field gradients (36 atoms, 48 k-points, spin-polarised): 51 s on 16 vCPUs (AMD EPYC).", "r²SCAN single point (36 atoms, 48 k-points, spin-polarised): 3.8 min on 16 vCPUs (Intel Xeon).", "Together these used 75 vCPU-minutes."]}}